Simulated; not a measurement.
{"formula": "Ca3FeN3", "space_group": "Cmcm", "property": "magnetocrystalline anisotropy and orbital moments", "method": {"name": "r²SCAN with spin–orbit coupling, in the projected form, by second variation", "program": "dft", "known_error": "Our tests hardly cover such a crystal, and so don't give its error. r²SCAN has no unique form for spins that can tilt. On 60 random magnets with small cells, in the DFT code but with older PAW data and coarser k-meshes, the spin–orbit part in its multicollinear form, which we trust less, differed from the projected form's by a median of 21%, and had the other sign for 6. In the projected form, second variation came within 10% of self-consistent runs for 56 of the 58 of those that had both."}, "notes": ["In the calculated order, spins are opposed in all of the Fe–Fe pairs at 4.60 Å and in none at 4.99 Å. The real crystal's pattern can be another.", "The anisotropy is for 0 K, and includes the dipolar energy. We haven't tested the orbital moments against measurements.", "An element's sites are numbered as they come in the structure.", "The remaining notes are on the crystal's structure and ground state.", "r²SCAN can choose the wrong magnetic order, or give one to a crystal that really has none."], "caution": "Some of these results are doubtful; see the notes after them.", "structure": {"cell": {"a": 8.561, "b": 9.966, "c": 4.991}, "sites": [["Ca", "4c", 0, 0.1079, 0.25], ["Ca", "8g", 0.2206, 0.3795, 0.25], ["Fe", "4c", 0, 0.6938, 0.25], ["N", "4c", 0, 0.8744, 0.25], ["N", "8g", 0.1984, 0.6317, 0.25]], "relaxed_in": "r²SCAN", "starting_structure": "a calculated one from the Open Quantum Materials Database"}, "values": {"anisotropy_constant_MJ_per_m3": 0.089, "anisotropy_energy_meV_per_magnetic_atom": 0.059, "easy_axis": "c", "hard_axis": "b", "direction_is_clear_of_the_known_error": null, "orbital_moments_μB": {"spins along c": {"Fe": -0.014, "N1": 0.007, "N2": 0.007}, "spins along a": {"Fe": 0.031, "N1": 0.005, "N2": -0.002}}}, "ground_state": {"method": "r²SCAN", "program": "dft", "energy_above_hull_meV_per_atom": 0, "magnetic_order": "antiferromagnetic"}, "notes_on_the_results": {"notes": ["These values may be far off, even in sign, since it is an insulator whose Fe has 4 of one spin's d orbitals, and 1 of the other's, over 80% full.", "Spin–orbit coupling is added to the collinear state by second variation. In r²SCAN the spin moments within atomic spheres are Fe ±2.16, N1 ±0.07, N2 ±0.12 μB. Without spin–orbit coupling, and on a rough k-mesh, the gap is about 0.6 eV.", "The easiest direction comes out as c. Spins along a cost 0.059 meV per magnetic atom more, and along b, the hardest, 0.080. The barrier between the first two is K = 0.089 MJ/m³. In our tests on insulators semilocal functionals have missed by as much as this K, so which direction is easiest is in some doubt.", "In meV per magnetic atom, the energy along a less that along c is made of +0.078 from spin–orbit coupling in second variation and −0.019 from the dipolar fields between the atoms (without a sample's shape). Half the change in each element's spin–orbit energy is Ca +0.001, Fe +0.099, N −0.014. That splits what two elements cause together equally between them, and would add up to the first part if second order were exact.", "Orbital moments are means over a site's atoms, projected on orthogonalised (Löwdin) atomic orbitals, in second variation, and positive where parallel to the atom's spin.", "The dipolar part is summed over the spin density of the run without spin–orbit coupling. It leaves out each atom's field on itself, taking an atom to be all the points that lie nearest to it. With touching spheres as the atoms, it would be −0.013 meV per magnetic atom, in place of −0.019.", "In its projected form, r²SCAN sees the spin density only along the direction that is being tested, so a tilt of the spins away from that direction has no exchange field.", "The finest k-mesh has 256 points, with a smearing of 0.05 eV. The directions are compared by their free energies at that smearing. The PAW data and the cutoff, of 561 eV, are the defaults of the DFT code.", "The remaining notes are on the crystal's structure and ground state.", "Without a U, the gap in r²SCAN of a compound with moments on an open d shell can be several times too narrow."]}, "run_times": {"this_property": ["r²SCAN single point (28 atoms, 32 k-points, spin-polarised): 44 s on 8 vCPUs (Intel Xeon).", "NumPy and SciPy, dipolar sum over the spin density: 18 s on 8 vCPUs (Intel Xeon).", "r²SCAN single point with force-theorem magnetic anisotropy, continued from the converged state, 2 runs (28 atoms, 32 k-points, spin-polarised): 1.9 min and 6.8 min (256-point k-mesh for the non-self-consistent bands) on 8 vCPUs (Intel Xeon).", "Together these used 78 vCPU-minutes."]}}